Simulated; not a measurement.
{"formula": "K2Na2HgP2", "space_group": "R-3m", "property": "Bader charges", "method": {"name": "r²SCAN+rVV10, with Bader's analysis of the density", "program": "our DFT code", "known_error": "In our tests on over 100 crystals, our DFT code's and VASP's mean charges of an element differed by 0.01 e in the median, and by about 0.3 e at most, in perchlorates, where our DFT code's match a calculation with all the electrons."}, "notes": ["A Bader charge is not an oxidation state: in a salt it's usually smaller, and in an alloy it also counts how the atoms share the space.", "Our own script averages the atoms' charges, and gives any maximum of the density on a bond between two like atoms of a non-metal or metalloid to those atoms.", "The values leave out spin–orbit coupling.", "The remaining notes are on the crystal's structure and ground state.", "The gap in r²SCAN+rVV10 is typically 20 to 30% too narrow, by our tests."], "values": {"mean_charges_e": {"K": 0.74, "Na": 0.81, "Hg": -0.34, "P": -1.39}, "mean_basin_volumes_Å3": {"K": 24.0, "Na": 12.3, "Hg": 45.3, "P": 47.3}}, "structure": {"cell": {"a": 5.176, "c": 27.637}, "sites": [["K", "6c", 0, 0, 0.2051], ["Na", "6c", 0, 0, 0.3926], ["Hg", "3a", 0, 0, 0], ["P", "6c", 0, 0, 0.086]], "relaxed_in": "r²SCAN+rVV10", "starting_structure": "a calculated one, made by putting other elements into a structure from the Materials Project or the Crystallography Open Database and relaxing it with the learned potential PET-OMat"}, "ground_state": {"method": "r²SCAN+rVV10", "program": "our DFT code", "energy_above_hull_meV_per_atom": 26, "magnetic_order": "none"}, "run_times": {"this_property": ["Our DFT code, r²SCAN+rVV10 single point with Bader charges (7 atoms, 196 k-points): 25 s on 4 vCPUs (Intel Xeon)."]}}